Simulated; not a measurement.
{"material": "amorphous B₅₄C₄₆ at 1.868 g/cm³", "nominal_atomic_percent": {"B": 54.0, "C": 46.0}, "how_its_cells_were_made": "Learned potentials (NEPs) cooled 6 melts of about 100 atoms (starting temperature 2900 to 3400 K) at 6.3 to 7.5 K/ps, at the stated density. Of several coolings of each, the amorphous one of lowest energy was annealed by the learned potential PET-MAD. The amorphous ones were 6 from NEP89. VASP, in r²SCAN+rVV10 without spin, then relaxed each glass's atoms at 0 K. Springs hindered gas molecules from forming while it was hot. The density is an input. So fast a quench leaves far more dangling bonds than a real film has, and the composition may really crystallise or unmix.", "cells": 6, "density": {"method": "It's an input.", "g_per_cm3": 1.87}, "pressure": {"method": "The static pressure at that density, in r²SCAN+rVV10 by our DFT code.", "known_error": "It was within 1.5 GPa of VASP's in 19 films. It depends on the quench, and isn't a prediction of a deposited film's stress.", "gpa": -4.1}, "thermal_conductivity": {"method": "Calculated by the harmonic theory of Allen and Feldman, in r²SCAN+rVV10 without spin, by our plane-wave PAW DFT code. That relaxed each cell's atoms again at its volume, to 0.003 eV/Å, and found its force constants by perturbation theory, at 500 eV and the k-point (¼, ¼, ¼). They were interpolated to 4×4×4 wavevectors. The long-ranged forces of the Born charges are left out in every cell, where the filled and empty levels at that k-point, which may be a defect's, lie within 0.5 eV, and the levels there are smeared by 0.05 eV. A mode's diffusivity sums its couplings to the others by the heat flux, and we gave that sum's delta function a Gaussian's standard deviation of 2.2 to 2.3 meV, which is four spacings of the lower half of the modes. The modes have Bose–Einstein statistics, and the structure is frozen at every temperature. Anharmonicity, the long free paths of sound waves, any electrons' heat and a film's interfaces are left out.", "known_error": "It failed its check, and can read far too low. For 17 films of silicon nitride, silicon and carbon at room temperature, it gave a median 0.7 of the measured value, and 0.4 to 1.0 for eight in ten. It told them apart no better than one constant does. Hydrogenated silicon came out at a third of the measured value, and a bulk diamond-like carbon at under a tenth. Three carbon films read 0.8 to 1.5 at room temperature, and 0.4 to 0.9 at 100 K.", "numerical_tests": "In tests on ten networks' cells, more k-points moved the value at 300 K by 1% or less, and the Born charges' forces by up to 3%. Twice the atoms raised silicon's by 11%. VASP's force constants, with our own sum, agreed within about 1% in one cell.", "cautions": ["Some of these results are doubtful; see the notes after them."], "at_300_k_w_per_m_k": 1.42, "its_standard_error_over_the_cells": 0.03, "by_cell_at_300_k_w_per_m_k": {"1": 1.43, "2": 1.36, "3": 1.46, "4": 1.48, "5": 1.31, "6": 1.46}, "thermal_diffusivity_at_300_k_mm2_per_s": 0.742, "by_temperature_w_per_m_k": {"100 K": 0.396, "150 K": 0.699, "200 K": 0.983, "250 K": 1.22, "300 K": 1.42, "400 K": 1.69, "500 K": 1.86, "600 K": 1.96}, "notes_on_the_results": {"cautions": ["In every cell, halving or doubling the Gaussian changes the value at 100 K by 14 to 17%."]}}, "minimum_thermal_conductivity": {"method": "Cahill and Pohl's formula, for comparison, with the speeds of sound from Voigt's averages of VASP's r²SCAN+rVV10 elastic constants. For those a learned potential proposed how the ions follow a strain.", "known_error": "For 17 films, the value at 300 K was a median 0.75 of the measured one, and 0.55 to 1.5 for eight in ten. It told them apart no better than one constant does.", "longitudinal_and_transverse_speeds_km_per_s": [11.0, 6.31], "at_300_k_w_per_m_k": 1.7, "at_high_temperature_w_per_m_k": 2.8}, "thermodynamics": {"method": "Our harmonic sums over the same r²SCAN+rVV10 modes of our DFT code, at constant volume.", "known_error": "They weren't checked against measurements. They leave out anharmonicity, expansion, the glass transition and the configurational entropy.", "heat_capacity_j_per_g_k": {"100 K": 0.188, "150 K": 0.393, "200 K": 0.615, "250 K": 0.829, "300 K": 1.02, "400 K": 1.33, "500 K": 1.55, "600 K": 1.7}, "vibrational_entropy_at_300_k_j_per_k_and_mole_of_atoms": 7.61, "zero_point_energy_mev_per_atom": 132.0}, "vibrations": {"method": "Our sums over the same harmonic r²SCAN+rVV10 modes and Allen–Feldman diffusivities of our DFT code, with the cells pooled. A participation ratio is 1 where all atoms share a mode's energy equally.", "known_error": "They weren't checked against measurements. In four cells of various glasses, VASP's wavenumbers agreed within about 5 cm⁻¹ (root mean square). So small a cell describes the lowest band poorly, and overstates a localised mode's participation ratio.", "columns": ["per cent of the modes", "their mean diffusivity in mm²/s", "per cent of the conductivity at 300 K", "their mean participation ratio at Γ"], "by_wavenumber_per_cm": {"0 to 100": [0.7, 3.138, 6.1, null], "100 to 200": [4.5, 1.145, 14.1, 0.4], "200 to 300": [6.5, 0.938, 15.8, 0.46], "300 to 400": [8.5, 0.82, 16.0, 0.49], "400 to 500": [10.4, 0.742, 15.4, 0.49], "500 to 600": [11.4, 0.673, 12.8, 0.5], "600 to 700": [11.5, 0.594, 9.3, 0.5], "700 to 800": [8.8, 0.505, 4.9, 0.45], "800 to 900": [7.4, 0.445, 2.8, 0.38], "900 to 1000": [7.7, 0.324, 1.6, 0.36], "1000 to 1100": [7.8, 0.207, 0.8, 0.29], "1100 to 1200": [6.4, 0.112, 0.3, 0.21], "1200 to 1300": [4.4, 0.069, 0.1, 0.12], "1300 to 1400": [1.8, 0.024, 0.0, 0.06], "1400 to 1500": [1.7, 0.013, 0.0, 0.04], "1500 to 1600": [0.5, 0.003, 0.0, 0.03], "1600 to 1700": [0.1, 0.002, 0.0, 0.04], "1800 to 1900": [0.1, 0.0, 0.0, 0.02]}}, "notes_on_the_results": {"remarks": ["The cells that count have small voids, as 2% of their volume lies over 2.5 Å from any atom."]}, "run_times": ["r²SCAN+rVV10 relaxation, perturbation theory and Allen–Feldman sums in our DFT code, 6 runs (100 atoms): 326 to 388 s each on 16 vCPUs (AMD EPYC)."]}